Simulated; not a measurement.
{"formula": "Pr2Ga", "space_group": "Pnma", "property": "orbital make-up of the electronic states", "method": {"name": "r²SCAN, with Löwdin's projections of the states", "program": "our DFT code", "known_error": "In our tests on 61 crystals, our DFT code and VASP agreed within 0.05 eV on a centre and 1 point on a share nine times in ten, but another choice of orbitals often changes a share by 10 to 60% of itself, and typically moves a centre by 0.1 eV, or by 0.3 for an early metal's d and 0.7 for a metal's p."}, "notes": ["Our DFT code projects the states on free atoms' orbitals, made orthogonal by Löwdin's method, and our own script averages over energy, so counts and shares are approximate.", "A shell's centre is the mean energy of the middle 80% of its filled states, over all its element's atoms, and its marks are the means around their 10% and 90% points. Its count includes its share of the bonds, so a formally empty shell has one too.", "Energies are from the Fermi level, and states are counted down to −17 eV. A shell may have gaps between its marks, so its centre is a mean and needn't be a level. Weight in a distant band can pull a mark far out, and the centre too.", "Densities of states are of both spins, and are converged to about 5%, except beside narrow peaks and in dips. Those at the Fermi level are averaged over about 0.1 eV, so beside a steep edge they take in its tail.", "The rest of the states lies in shells that aren't named, such as most elements' outer s, or in no orbital, as between the atoms. Most metals' empty p shells aren't projected on, so their neighbours' counts and shares take in part of that weight.", "The d shell of Pr is wide enough to take in part of the neighbours' states, so its weight in the filled states and at the Fermi level can be too high.", "The remaining notes are on the crystal's structure and ground state.", "Pr is calculated as trivalent, with its 4f electrons held in the core, so their moment and levels are left out. Its PAW file is pslibrary's, regenerated with an added f projector that was set by agreement with VASP."], "caution": "The crystal's structure or ground state is in some doubt; see the notes after the results.", "values": {"filled_shells": {"Pr 5d": {"electrons_per_atom": 2.2, "centre_eV": -1.41, "lower_mark_eV": -4.3, "upper_mark_eV": -0.2}, "Ga 4s": {"electrons_per_atom": 1.2, "centre_eV": -6.01, "lower_mark_eV": -6.4, "upper_mark_eV": -5.1}, "Ga 4p": {"electrons_per_atom": 2.2, "centre_eV": -1.53, "lower_mark_eV": -2.5, "upper_mark_eV": -0.5}}, "states_at_the_fermi_level_per_eV_per_atom": 0.88, "mean_states_per_eV_per_atom_in_ranges_from_the_fermi_level": {"−1.5 to 0 eV": 0.87, "−0.3 to 0 eV": 0.88, "0 to 0.3 eV": 1.0, "0 to 1.5 eV": 0.99}, "shares_at_the_fermi_level_percent": {"Pr 5d": 78, "Ga 4p": 14, "Ga 4s": 1, "the rest": 6}, "states_at_the_fermi_level_per_eV_per_atom_of_its_element": {"Pr 5d": 1.04, "Ga 4s": 0.037, "Ga 4p": 0.36}}, "structure": {"cell": {"a": 6.795, "b": 5.227, "c": 9.78}, "sites": [["Pr", "4c", 0.0078, 0.25, 0.1916], ["Pr", "4c", 0.1874, 0.25, 0.5839], ["Ga", "4c", 0.217, 0.25, 0.9024]], "relaxed_in": "r²SCAN", "starting_structure": "a calculated one from the Materials Project"}, "ground_state": {"method": "r²SCAN", "program": "our DFT code", "energy_above_hull_meV_per_atom": 18, "magnetic_order_without_4f_moments": "none"}, "notes_on_the_results": {"notes": ["Within 1.5 eV of the Fermi level the density of states, per eV and atom and averaged over about 0.1 eV, is highest (1.32) at +0.80 eV. Within 1.5 eV of the Fermi level it is lowest (0.40) at −0.50 eV.", "The remaining notes are on the crystal's structure and ground state.", "Learned potentials relaxed some other structures of this formula and put them higher, and DFT didn't calculate them, so one may still be lower."]}, "run_times": {"this_property": ["Our DFT code, r²SCAN single point with density of states (12 atoms, 168 k-points, 910-point k-mesh for the density of states): 49 s on 16 vCPUs (AMD EPYC)."]}}